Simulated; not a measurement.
{"material": "amorphous Ga₂₈Sb₁₅Ge₁₄Te₄₃", "family": "selector and phase-change alloys", "design": {"base": "Te", "second": "Ga", "second_percent": 28, "third": "Sb", "third_percent": 15, "fourth": "Ge", "fourth_percent": 14}, "nominal_atomic_percent": {"Ga": 28.0, "Ge": 14.0, "Sb": 15.0, "Te": 43.0}, "method": "One cell of this glass, which learned potentials quenched from the melt and DFT then relaxed. One cell's values scatter about the glass's. The melts were cooled under a load, which was chosen to bring six trial glasses near their measured densities. So fast a quench leaves more disorder than a real glass has, and the composition may really crystallise or unmix. VASP then calculated the cells in r²SCAN+rVV10 at one k-point, without spin. A cell counts as relaxed if no force is over 0.15 eV/Å. A learned potential proposes how the ions follow a strain or a field, and directions in which it slides are pinned. That can leave one cell's modulus a fifth too high. The moduli are Voigt's averages, an upper bound. Neighbours are counted within 0.4 Å of the sum of their covalent radii but not across four-membered rings, and their means are over the atoms. The mean bond length averages each kind of bond's median. The formation energy is from the elements' crystals and molecules, whose runs had their own cutoff and k-meshes, with no correction. The electrons' responses are plain r²SCAN's. The spectrum is of independent electrons on a finer mesh, with the empty bands raised by HSE06's shift. Tauc's line is fitted where α is 100,000 to 400,000 per cm. The index is at 1550 nm, from that spectrum alone. The index leaves out the defects' absorption, below the Tauc gap or under 0.25 eV in r²SCAN. A nearly gapless cell's index can be a fifth from the others'.", "check_against_measurements": {"summary": "Against measurements on chalcogenide films and glasses, this method's mean error, and its root-mean-square error in a change, were: density 3% low and 4% (32 cases, and 1 with no value); Young's modulus 14% low and 20% (32 cases); index 7% high and 11% (18 cases); dielectric constant κ 4% high and 24% (8 cases, and 2 with no value); Tauc gap 22% low and 29% (27 cases). Over amorphous materials of all sorts, they were 1% high and 2% for 50 bond lengths, and 1% high and 13% for 53 coordination numbers. Between like materials the Tauc gap did no better than predicting no change. There were too few cases to judge dielectric constant κ. No formation energy or thermal conductivity was compared.", "properties": {"density": {"bar": "met", "least_change_taken_as_resolved": "10%"}, "Young's modulus": {"bar": "missed, with an error in a change of 20%, against a bar of 13% and 44% for predicting no change", "least_change_taken_as_resolved": "22%"}, "refractive index": {"bar": "missed, with an error in a change of 11%, against a bar of 3.5% and 22% for predicting no change", "least_change_taken_as_resolved": "13%"}, "mean bond length": {"bar": "missed, with an error in a change of 2.7% among films, against a bar of 2% and 22% for predicting no change", "least_change_taken_as_resolved": "4%"}, "mean coordination number": {"bar": "missed, with an error in a change of 13% (15% among films), against a bar of 10% and 69% for predicting no change", "least_change_taken_as_resolved": "17%"}}, "failed": {"Tauc gap, between like materials": "an error in a change of 29%, against a bar of 9% and 24% for predicting no change"}}, "doubts": ["Its gap in r²SCAN is under 0.25 eV on the spectrum's finer mesh, and defect levels often inflate such a cell's ε∞, which here is 14.5."], "atoms_in_the_cell": {"Ga": 29, "Ge": 14, "Sb": 15, "Te": 44}, "density_g_per_cm3": 5.481, "youngs_modulus_gpa": 32.397, "mean_coordination": 3.314, "mean_bond_length_angstrom": 2.695, "formation_energy_ev_per_atom": -0.127, "static_dielectric_constant": 22.985, "refractive_index": 4.244, "tauc_gap_ev": 0.703, "bulk_modulus_gpa": 24.473, "shear_modulus_gpa": 12.661, "electronic_dielectric_constant": 14.487, "hse06_gap_between_levels_at_gamma_ev": 0.651, "failures": [], "structure_from_the_learned_potential": {"cubic_cell_side_angstrom": 14.697, "positions_angstrom": {"Ga": [[13.353, 10.166, 5.792], [6.909, 12.698, 1.337], [8.349, 1.827, 2.017], [4.979, 10.331, 3.688], [6.886, 3.169, 6.039], [11.918, 14.093, 0.397], [2.009, 9.668, 9.938], [2.828, 11.715, 13.561], [8.41, 0.016, 9.67], [0.159, 0.118, 12.497], [0.321, 14.242, 6.571], [5.565, 6.981, 3.662], [11.257, 7.008, 3.224], [4.503, 9.486, 1.475], [12.702, 7.999, 10.286], [11.106, 13.828, 11.476], [11.232, 2.746, 4.054], [8.739, 8.01, 11.15], [4.258, 5.604, 0.045], [11.447, 5.632, 13.172], [11.228, 12.721, 7.986], [1.463, 3.782, 6.955], [2.348, 0.489, 4.159], [8.463, 0.418, 5.833], [4.648, 7.74, 11.261], [11.923, 9.526, 14.364], [3.171, 3.423, 11.542], [8.38, 0.384, 12.937], [0.497, 3.465, 3.245]], "Ge": [[3.079, 1.891, 0.516], [10.81, 4.697, 2.546], [0.083, 8.279, 6.625], [2.314, 8.633, 5.675], [0.13, 8.384, 9.108], [4.886, 1.442, 6.878], [8.576, 4.614, 11.077], [3.682, 6.949, 9.129], [11.486, 6.081, 9.284], [13.047, 11.82, 14.354], [10.108, 10.842, 3.058], [13.578, 2.136, 4.523], [4.055, 8.691, 7.36], [14.633, 5.822, 6.291]], "Sb": [[8.714, 11.162, 5.296], [9.502, 10.797, 8.722], [10.284, 6.963, 5.71], [9.49, 12.226, 0.865], [0.794, 4.516, 12.031], [4.152, 1.247, 12.836], [1.954, 8.781, 1.844], [1.192, 5.923, 9.396], [8.31, 4.451, 1.649], [12.141, 5.107, 6.905], [12.813, 11.027, 3.235], [0.741, 3.224, 0.558], [9.258, 9.587, 14.388], [10.896, 9.555, 6.566], [3.44, 3.009, 8.759]], "Te": [[9.067, 8.529, 2.344], [2.96, 13.99, 6.433], [14.422, 14.369, 3.967], [10.832, 9.76, 10.987], [6.177, 8.802, 5.621], [6.212, 12.593, 3.854], [2.76, 3.076, 4.63], [10.608, 0.565, 2.528], [2.957, 6.748, 3.893], [2.577, 9.189, 12.437], [8.94, 6.432, 13.286], [14.498, 0.442, 0.373], [6.828, 0.488, 0.313], [3.476, 14.444, 1.963], [5.162, 5.286, 12.255], [13.855, 12.101, 7.715], [5.341, 11.271, 14.387], [6.74, 1.227, 4.031], [0.018, 1.987, 10.715], [5.974, 7.369, 1.015], [13.431, 12.575, 11.784], [3.72, 10.983, 8.559], [11.328, 4.055, 10.982], [2.533, 13.775, 11.838], [9.742, 2.64, 6.348], [10.503, 13.396, 5.52], [8.913, 6.584, 8.934], [2.354, 10.804, 4.276], [7.419, 5.207, 4.25], [11.032, 0.386, 9.164], [4.853, 3.531, 1.461], [8.627, 12.757, 11.588], [13.031, 8.54, 1.91], [14.071, 2.027, 7.156], [10.936, 1.046, 13.238], [12.126, 4.027, 0.4], [6.608, 9.43, 11.072], [1.774, 6.276, 0.061], [5.234, 5.049, 8.158], [14.24, 5.833, 3.698], [13.23, 7.594, 12.89], [6.821, 14.122, 7.672], [0.857, 11.532, 0.648], [7.333, 1.916, 11.074]]}}, "structure_relaxed_by_dft": {"cubic_cell_side_angstrom": 14.697, "positions_angstrom": {"Ga": [[13.393, 10.1, 5.814], [6.935, 12.774, 1.119], [8.342, 1.847, 2.001], [5.112, 10.406, 3.607], [6.874, 3.376, 6.03], [11.819, 14.111, 0.445], [2.074, 9.536, 9.895], [2.775, 11.615, 13.548], [8.445, 14.66, 9.552], [0.081, 0.04, 12.536], [0.301, 14.259, 6.66], [5.682, 7.04, 3.596], [11.044, 7.059, 3.229], [4.499, 9.513, 1.447], [12.626, 8.023, 10.211], [11.094, 13.877, 11.533], [11.228, 2.777, 4.088], [8.634, 7.813, 11.056], [4.246, 5.521, 0.053], [11.587, 5.711, 13.192], [11.234, 12.706, 7.951], [1.435, 3.802, 6.957], [2.347, 0.508, 4.179], [8.486, 0.474, 5.799], [4.532, 7.468, 11.307], [11.982, 9.475, 14.347], [3.122, 3.391, 11.572], [8.342, 0.551, 12.821], [0.549, 3.484, 3.215]], "Ge": [[3.127, 1.844, 0.559], [10.797, 4.715, 2.551], [0.252, 8.29, 6.644], [2.613, 8.695, 5.934], [0.078, 8.401, 9.124], [4.804, 1.491, 6.923], [8.926, 4.303, 11.446], [3.286, 7.008, 9.261], [11.564, 5.946, 9.275], [13.008, 11.783, 14.483], [10.059, 10.956, 2.955], [13.597, 2.153, 4.492], [4.369, 8.821, 7.743], [0.003, 5.853, 6.268]], "Sb": [[8.611, 11.283, 5.157], [9.439, 10.821, 8.598], [10.206, 6.919, 5.802], [9.523, 12.27, 0.68], [0.689, 4.433, 12.091], [4.105, 1.169, 12.819], [1.938, 8.846, 2.037], [0.878, 5.834, 9.498], [8.396, 4.427, 1.482], [12.218, 5.07, 6.824], [12.775, 11.022, 3.258], [0.839, 3.245, 0.538], [9.301, 9.536, 14.265], [10.824, 9.574, 6.437], [3.359, 3.052, 8.802]], "Te": [[8.966, 8.642, 2.255], [2.974, 14.043, 6.478], [14.442, 14.343, 4.061], [10.638, 9.659, 10.855], [6.463, 8.908, 5.356], [6.342, 12.702, 3.678], [2.784, 3.098, 4.656], [10.555, 0.599, 2.601], [3.096, 6.799, 4.02], [2.514, 9.151, 12.47], [9.087, 6.583, 13.372], [14.339, 0.501, 0.372], [6.796, 0.598, 0.221], [3.451, 14.373, 1.999], [5.233, 5.061, 12.32], [13.837, 12.049, 7.736], [5.333, 11.264, 14.29], [6.72, 1.394, 4.062], [0.089, 1.845, 10.682], [5.929, 7.36, 0.931], [13.329, 12.494, 11.859], [3.443, 11.214, 8.608], [11.703, 4.005, 11.087], [2.471, 13.702, 11.899], [9.706, 2.727, 6.365], [10.573, 13.469, 5.516], [8.871, 5.931, 9.17], [2.459, 10.8, 4.325], [7.561, 5.263, 4.071], [11.07, 0.361, 9.179], [4.866, 3.515, 1.552], [8.602, 12.855, 11.6], [12.955, 8.511, 1.972], [14.023, 2.059, 7.144], [10.888, 1.149, 13.252], [12.263, 4.14, 0.463], [6.478, 9.187, 11.046], [1.748, 6.179, 0.104], [4.951, 5.251, 8.097], [14.33, 5.868, 3.684], [13.319, 7.678, 12.796], [6.826, 14.093, 7.595], [0.877, 11.547, 0.697], [7.375, 1.993, 10.786]]}}, "run_times": ["melt and quench on a learned NEP in LAMMPS, and an anneal on PET-MAD-S 1.6, 6 runs (98 to 102 atoms): 651 to 689 s each on 4 vCPUs (Intel Xeon).", "r²SCAN+rVV10 relaxation in VASP, 6 runs (98 to 102 atoms): 517 to 760 s each on 16 vCPUs (AMD EPYC, Intel Xeon).", "r²SCAN response to a field in VASP, 4 runs (98 to 102 atoms): 2,447 to 3,560 s each on 16 vCPUs (AMD EPYC).", "r²SCAN+rVV10 force constants in VASP, 4 runs (98 to 102 atoms): 532 to 1,049 s each on 16 vCPUs (AMD EPYC).", "r²SCAN+rVV10 elastic constants in VASP, 6 runs (98 to 102 atoms): 790 to 1,578 s each on 16 vCPUs (AMD EPYC).", "HSE06 levels in VASP, 4 runs (98 to 102 atoms): 148 to 239 s each on 16 vCPUs (AMD EPYC, Intel Xeon).", "r²SCAN optical spectrum in VASP, 4 runs (98 to 102 atoms): 413 to 548 s each on 16 vCPUs (AMD EPYC)."]}